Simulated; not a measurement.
{"formula": "Co2P5O16", "space_group": "P2/c", "property": "magnetic ground state among collinear orders", "method": {"name": "r²SCAN+U (U = 2.3 eV on Co)", "program": "dft", "known_error": "On oxides and halides with a U in our tests, it told rightly whether a magnet has a net moment or is an antiferromagnet in 158 of 184, missed measured ordered moments by 0.3 μB on average, and gave an order to 10 of 11 that really have none. Its competing phases and elements may have used any of our builds. Put on one zero, their energies agreed within 0.13 meV per atom in nine of ten, but about one magnetic run in fifty ended in another state."}, "notes": ["The moments are spins alone, and a site's is that within a sphere whose radius is about 0.4 of its atom's shortest bond.", "A label such as O1 counts that element's sites, in the structure's order."], "caution": "Some of these results are doubtful; see the notes after them.", "values": {"magnetic_order": "ferromagnetic", "kind_of_order_is_decided_in_this_method": false, "net_moment_μB_per_formula_unit": 1.0, "magnetisation_T": 0.04, "site_moments_μB": {"Co": 0.14, "O1": 0.22, "O6": 0.03}, "list_of_orders": [{"order": "spins opposed in all of the O1–O1 pairs at 4.85 Å, all at 6.31 Å and none at 6.81 Å", "energy_meV_per_magnetic_atom": 0.0}, {"order": "parallel spins", "energy_meV_per_magnetic_atom": 0}, {"order": "spins opposed in all of the O1–O1 pairs at 4.85 Å, all at 6.31 Å and all at 6.81 Å", "energy_meV_per_magnetic_atom": 0.2}, {"order": "spins opposed in none of the O1–O1 pairs at 4.85 Å, none at 6.31 Å and all at 6.81 Å", "energy_meV_per_magnetic_atom": 0.2}]}, "structure": {"cell": {"a": 4.845, "b": 6.545, "c": 18.322, "beta": 91.15}, "sites": [["Co", "4g", 0.2388, 0.1794, 0.4072], ["P", "2e", 0, 0.247, 0.25], ["P", "4g", 0.2532, 0.1289, 0.5747], ["P", "4g", 0.2734, 0.4521, 0.1307], ["O", "4g", 0.0489, 0.0545, 0.9357], ["O", "4g", 0.0775, 0.3471, 0.0791], ["O", "4g", 0.1409, 0.1227, 0.3079], ["O", "4g", 0.2111, 0.4002, 0.2138], ["O", "4g", 0.2225, 0.3099, 0.6332], ["O", "4g", 0.3507, 0.2243, 0.5048], ["O", "4g", 0.4228, 0.4219, 0.3802], ["O", "4g", 0.4395, 0.0232, 0.1119]], "relaxed_in": "r²SCAN+U (U = 2.3 eV on Co)", "starting_structure": "a calculated one from the Materials Project"}, "ground_state": {"method": "r²SCAN+U", "program": "dft", "energy_above_hull_meV_per_atom": 58}, "notes_on_the_results": {"notes": ["By their coarse meshes of k-points, the list's energies can be several meV off.", "The magnetic order is undecided, since the lowest states are too close to rank with confidence. One of them has opposed spins and no net moment, and the values are for another.", "This is the lowest state found from 24 collinear starts. The list's distances and energies, per Co, are from rougher runs with fewer k-points, on the structure relaxed from parallel spins. With the full k-points, and relaxed only where that promised a gain, the best other state lies within 0.1 meV per Co of it. The gap depends on the order: in r²SCAN+U and on the same k-points, another state, with opposed spins and no net moment, has a gap that is 0.06 eV wider. The list leaves out further states, from +1.0 up.", "A run that starts from free atoms' orbitals, with high parallel spins, ends instead in a metal with moments of 2.9 μB. That lies 33 meV per atom above the lowest state that a search of the orbitals finds, with both on a starting guess that a learned potential had relaxed and DFT hadn't.", "Where a spin is spread over several atoms, as here, the gap in r²SCAN+U was mostly from a tenth to nearly all of HSE06's in our tests."]}}